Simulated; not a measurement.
{"formula": "CaRhCuSi2", "space_group": "I-4m2", "property": "Bader charges", "method": {"name": "r²SCAN, with Bader's analysis of the density", "program": "our DFT code", "known_error": "In our tests on over 100 crystals, our DFT code's and VASP's mean charges of an element differed by 0.01 e in the median, and by about 0.3 e at most, in perchlorates, where our DFT code's match a calculation with all the electrons."}, "notes": ["A Bader charge is not an oxidation state: in a salt it's usually smaller, and in an alloy it also counts how the atoms share the space.", "Our own script averages the atoms' charges, and gives any maximum of the density on a bond between two like atoms of a non-metal or metalloid to those atoms.", "Electrons between the atoms, as in an electride, count as an atom's unless the density has a maximum there."], "structure": {"cell": {"a": 4.057, "c": 9.932}, "sites": [["Ca", "2a", 0, 0, 0], ["Rh", "2c", 0, 0.5, 0.25], ["Cu", "2d", 0, 0.5, 0.75], ["Si", "4e", 0, 0, 0.3769]], "relaxed_in": "r²SCAN", "starting_structure": "a calculated one from the Alexandria database"}, "values": {"mean_charges_e": {"Ca": 1.4, "Rh": -1.13, "Cu": -0.21, "Si": -0.03}, "mean_basin_volumes_Å3": {"Ca": 12.8, "Rh": 20.8, "Cu": 14.3, "Si": 17.0}}, "ground_state": {"method": "r²SCAN", "program": "our DFT code", "energy_above_hull_meV_per_atom": 68, "magnetic_order": "none"}, "run_times": {"this_property": ["Our DFT code, r²SCAN single point with Bader charges (5 atoms, 1,125 k-points): 23 s on 4 vCPUs (AMD EPYC)."]}}